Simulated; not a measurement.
{"formula": "LaZnAl3", "space_group": "I-4m2", "property": "optical response and colour of a metal", "method": {"name": "r²SCAN", "program": "dft", "known_error": "In our tests on 21 metals, its reflectance near 633 nm missed the measured one by 4 percentage points in the median, but by 19 to 28 in copper, TiN and AuAl₂, and in an earlier test by 38 in VN."}, "notes": ["The spectrum is that of independent particles, without local fields or spin–orbit coupling. The free electrons' damping isn't calculated, but taken as 0.1 eV. The transitions between bands are smeared by 0.1 eV, and their lifetimes, which would smooth peaks and dips, are left out.", "A reflectance is a flat surface's at normal incidence, and the colour is that of its mirror reflection in daylight. They and ε are means over polarisations. The film is free-standing and has that mean ε, and the sunlight is AM1.5G. The sphere is far smaller than the wavelength, and a value for a range is a mean over photon energy. The dip is the lowest clear local minimum from 390 to 750 nm, and its place is only rough.", "r²SCAN misplaces the f levels of La, so the transitions from or to them are unreliable.", "The lowest plasmon is taken as the first energy at which ε₁ rises through zero with an ε₂ under 2, or under 5 if that zero is sharp. The strongest peak of energy loss can lie far higher. Over 8 eV ε₁ often grazes zero, so the plasmon can be many eV wide, and another zero could have counted. Its energy hasn't been tested against measurement."], "values": {"unscreened_plasma_energy_of_free_electrons_eV": 3.51, "least_unscreened_plasma_energy_over_polarisations_eV": 3.17, "polarisation_of_plasmon_and_onset": "across c", "lowest_plasmon_eV": 13.3, "interband_onset_eV": null, "reflectance_percent": {"450 nm": 62, "550 nm": 59, "633 nm": 58, "650 nm": 58}, "permittivity_at_633_nm": {"ε1": 0.43, "ε2": 27}, "dip_in_reflectance": {"wavelength_nm": 720, "reflectance_percent": 58}, "interband_ε2": {"0.5 eV": 65, "0.75 eV": 39, "1 eV": 40, "1.25 eV": 39, "1.5 eV": 30, "2 eV": 27, "3 eV": 20, "5 eV": 7.3}, "colour_CIELAB": {"L*": 81, "a*": 1, "b*": -3, "C*": 3}, "sunlight_absorbed_by_an_opaque_piece_percent": 38, "daylight_through_a_10_nm_film_percent": 16, "width_of_hyperbolic_range_eV": 0.0, "absorption_of_a_small_sphere_in_water_um2_per_um3": {"400 to 700 nm": 10, "700 to 1350 nm": 4.2}, "mean_interband_ε2_from_800_to_2500_nm": 40}, "structure": {"cell": {"a": 4.349, "c": 10.922}, "sites": [["La", "2a", 0, 0, 0], ["Zn", "2c", 0, 0.5, 0.25], ["Al", "2d", 0, 0.5, 0.75], ["Al", "4e", 0, 0, 0.3828]], "relaxed_in": "r²SCAN", "starting_structure": "a calculated one from the Alexandria database"}, "ground_state": {"method": "r²SCAN", "program": "dft", "energy_above_hull_meV_per_atom": 43, "magnetic_order": "none"}, "notes_on_the_results": {"notes": ["The free electrons' plasma energy is 3.51 eV (3.7 across c and 3.2 along c). The plasmon is given for light polarised across c, where the crystal conducts best. That polarisation's ε₁ first rises through zero at 0.92 eV, but with an ε₂ of 42 that is too damped to count as a plasmon. The lowest zero that is sharp, or has little loss, is the plasmon at 13.30 eV.", "For light polarised across c, the ε₂ of the transitions between bands is already over 1 at 0.3 eV, the lowest energy that is looked at, so no onset is given. A clear window, in which it stays under 1 just above the plasmon, is looked for only where the plasmon lies under 5 eV.", "At 633 nm, by axis, ε is 1.5 + 29i across c and −1.7 + 25i along c.", "The absorption of a small sphere of it in water has no strong, clear peak between 0.5 and 5 eV, but rises to 64 μm² per μm³ by 5 eV. The sphere's plasmon needs ε₁ near −3.5 and a small ε₂.", "From 1.08 eV to 1.60 eV, ε₁ is negative for one polarisation and positive for another, and that is the widest of several such stretches. But to count as hyperbolic it has to be larger in size than ε₂ in both, and no such range is 0.05 eV wide. Within that stretch it comes nearest at 1.31 eV, where ε is −3.5 + 37i across c and 3.7 + 40i along c.", "The remaining notes are on the crystal's structure and ground state.", "The crystal lies 43 meV per atom above another structure of this formula, one from Alexandria in space group I4mm."]}, "run_times": {"this_property": ["r²SCAN single point with independent-particle optics (5 atoms, 576 k-points, 60 bands, k·p interpolation between the k-points): 33 s on 4 vCPUs (Intel Xeon)."]}}